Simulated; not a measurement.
{"formula": "InAlSb2", "space_group": "R3m", "property": "spin–orbit splittings at the band edges", "method": {"name": "r²SCAN with spin–orbit coupling", "program": "dft", "known_error": "In our tests on 11 semiconductors with no atom heavier than tellurium, r²SCAN's split-off energies were typically 5% under the measured ones (in Carrier and Wei, arXiv:cond-mat/0403409), while its gaps are usually too narrow, and its spin splittings have had only one test against measurement (Sakano et al., arXiv:1205.3005)."}, "notes": ["The bands, and so the gap, were made self-consistent with spin–orbit coupling, with no atom moved.", "The remaining notes are on the crystal's structure and ground state.", "Without spin–orbit coupling, a narrow gap in r²SCAN+rVV10 of a compound of Sb, Te, Hg or Tl can be too wide as well as too narrow.", "With spin–orbit coupling a gap in r²SCAN+rVV10 is usually too narrow, so it needn't be nearer the real one than the gap without."], "values": {"r²SCAN_gap_without_the_coupling_eV": 0.95, "r²SCAN_gap_with_the_coupling_eV": 0.72, "valence_top_at": "Γ", "conduction_bottom_at": "Γ", "valence_split_off_energy_eV": 0.68, "valence_spin_splitting_meV": 0, "valence_spin_splitting_coefficient_α_eV_Å": "under 0.05", "conduction_spin_splitting_meV": 0, "conduction_spin_splitting_coefficient_α_eV_Å": "under 0.05"}, "structure": {"cell": {"a": 4.48, "c": 21.959}, "sites": [["In", "3a", 0, 0, 0], ["Al", "3a", 0, 0, 0.4989], ["Sb", "3a", 0, 0, 0.1285], ["Sb", "3a", 0, 0, 0.6199]], "relaxed_in": "r²SCAN+rVV10", "starting_structure": "a calculated one from the Alexandria database"}, "ground_state": {"method": "r²SCAN+rVV10", "program": "dft", "energy_above_hull_meV_per_atom": 15, "magnetic_order": "none"}, "notes_on_the_results": {"notes": ["Without the coupling, the valence edge at Γ has three levels within 187 meV. With it, the second pair of levels there lies 139 meV lower than the first, and the third 771 meV lower. That fits one threefold level which the crystal field has split, with a split-off energy of 683 meV, though the levels' orbitals weren't examined.", "Without the coupling, the conduction edge isn't a threefold level that lies clear of the other bands, so it gets no split-off energy.", "Spins at the valence edge: the band's two branches lie within 1 meV of each other. Near Γ they have no splitting that is linear in k, or one with a coefficient under 0.05 eV Å.", "Spins at the conduction edge: the band's two branches lie within 1 meV of each other. Near Γ they have no splitting that is linear in k, or one with a coefficient under 0.05 eV Å.", "The remaining notes are on the crystal's structure and ground state.", "The crystal lies 15 meV per atom above another structure of this formula, one from Alexandria in space group I-42d."]}, "run_times": {"this_property": ["r²SCAN single point, 2 runs (4 atoms): 4 s (108 k-points) and 7 s (338 k-points) on 4 vCPUs (AMD EPYC).", "r²SCAN single point with band energies, 2 runs (4 atoms, 196 k-points): 6 s (bands at 3 k-points) and 10 s (bands at 98 k-points) on 4 vCPUs (AMD EPYC).", "r²SCAN+SOC single point with band energies (4 atoms, 108 k-points, with a search for the band edges over many further k-points): 7 s on 16 vCPUs (AMD EPYC).", "Together these used 3.7 vCPU-minutes."]}}